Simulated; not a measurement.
{"formula": "Sr2Rh4GeSb3", "space_group": "P-4m2", "property": "plasma frequency and Fermi velocity", "method": {"name": "r²SCAN", "program": "The DFT code and BoltzTraP2 26.3.1", "known_error": "In our tests on 28 metals, its plasma frequencies missed the measured ones by 13% in the median and were mostly too high, most of all in the magnets Fe and FeSn, at 1.7 and 2.6 times the measured."}, "notes": ["BoltzTraP2 interpolated the bands from 654 irreducible k-points. The sums over the Fermi surface are at 300 K, without spin–orbit coupling. The plasma frequency is Drude's, unscreened. All electrons are taken to have one mean free path λ, which isn't calculated. Correlations that make electrons heavier are left out.", "These are the figures of the magnetic order that is given, and can change much with that order."], "caution": "The crystal's structure or ground state is in some doubt; see the notes after the results.", "values": {"plasma_frequency_eV": 3.93, "rms_fermi_velocity_1e5_m_per_s": 4.58, "resistivity_times_mean_free_path_1e-16_ohm_m2": 15.3, "lowest_plasma_frequency_eV": 2.88, "highest_plasma_frequency_eV": 4.37, "resistivity_times_mean_free_path_along_best_axis_1e-16_ohm_m2": 12.0, "resistivity_times_mean_free_path_along_worst_axis_1e-16_ohm_m2": 34.6, "spin_polarisation_of_current_percent": 5}, "structure": {"cell": {"a": 4.472, "c": 10.627}, "sites": [["Sr", "2g", 0, 0.5, 0.2568], ["Rh", "1a", 0, 0, 0], ["Rh", "1b", 0.5, 0.5, 0], ["Rh", "2g", 0, 0.5, 0.6194], ["Ge", "1c", 0.5, 0.5, 0.5], ["Sb", "1d", 0, 0, 0.5], ["Sb", "2g", 0, 0.5, 0.8674]], "relaxed_in": "r²SCAN", "starting_structure": "a calculated one from the Alexandria database"}, "ground_state": {"method": "r²SCAN", "program": "dft", "energy_above_hull_meV_per_atom": 34, "magnetic_order": "ferromagnetic", "kind_of_order_is_decided_in_this_method": false}, "notes_on_the_results": {"notes": ["The plasma frequency is 4.37 eV in the ab plane and 2.88 along c, with a root mean square of 3.93.", "The resistivity times λ is 12.0 × 10⁻¹⁶ Ω m² in the ab plane and 34.6 along c, with a harmonic mean of 15.3.", "The mean plasma frequency is 2.84 eV for the majority spin and 2.72 eV for the minority spin, which add in squares. In these sums the two spins have 0.35 and 0.25 states per eV and atom, with root-mean-square velocities of 4.33 and 4.90 × 10⁵ m/s. With one relaxation time, the current's spin polarisation is 5%, in favour of the majority spin.", "The remaining notes are on the crystal's structure and ground state.", "The magnetic order is undecided, since the lowest states are too close to rank with confidence. DFT often gives a metal weak moments that the real one lacks, so this one's may not be real."]}, "run_times": {"this_property": ["r²SCAN single point with band energies, 7 runs (10 atoms, 512 k-points, spin-polarised): from 32 s (bands at 50 k-points) to 97 s (bands at 654 k-points) on 16 vCPUs (AMD EPYC), summing to 7.5 min.", "BoltzTraP2, band interpolation and Boltzmann transport, 4 runs (10 atoms, 17 bands): from 6 s (50 irreducible k-points) to 10 s (654 irreducible k-points) on 4 vCPUs (AMD EPYC), summing to 31 s.", "Together these used 2.0 vCPU-hours."]}}